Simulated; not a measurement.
{"formula": "Hf2Se3S3", "space_group": "Pm", "property": "large polarons", "method": {"name": "r²SCAN+rVV10, by Fröhlich's model and Feynman's solution of it, from the band masses, the Born charges and the vibrations at Γ, with the response to a field in r²SCAN", "program": "dft", "known_error": "In our tests on six simple semiconductors and halides, the electrons' coupling lay within 20% of the value that follows from measurements in five (listed by Devreese, arXiv:cond-mat/0004497) and was half of it in CuCl (whose measured phonon we took from memory), and holes, edges of d or f bands and compounds of Pb, Bi or Po weren't tested."}, "notes": ["Spin–orbit coupling is left out. Where an edge is made of the levels of Hf or Se, other than s levels, it can change that carrier's mass severalfold, and the other values change with the mass.", "Masses are in electron masses, at the polar phonons' energy from each band edge, and α is the Fröhlich coupling. The model leaves out short-range forces, which can trap a carrier whatever its α.", "Here k is in the reciprocal vectors of the cell that is given."], "caution": "Some of these results are doubtful; see the notes after them.", "structure": {"cell": {"a": 5.304, "b": 3.669, "c": 9.308, "beta": 97.9}, "sites": [["Hf", "1a", 0, 0, 0], ["Hf", "1b", 0.425, 0.5, 0.6785], ["Se", "1a", 0.1709, 0, 0.4957], ["Se", "1a", 0.4748, 0, 0.8953], ["Se", "1b", 0.9495, 0.5, 0.7838], ["S", "1a", 0.5958, 0, 0.5216], ["S", "1b", 0.238, 0.5, 0.1625], ["S", "1b", 0.8454, 0.5, 0.1655]], "relaxed_in": "r²SCAN+rVV10", "starting_structure": "a calculated one from the Materials Project"}, "values": {"electron_frohlich_coupling": 0.711, "electron_polaron_binding_meV": 19, "electron_polaron_mass_m_e": 0.59, "hole_frohlich_coupling": 0.561, "hole_polaron_binding_meV": 15, "hole_polaron_mass_m_e": 0.54, "mean_longitudinal_polar_phonon_meV": 27}, "ground_state": {"method": "r²SCAN+rVV10", "program": "dft", "energy_above_hull_meV_per_atom": 63, "magnetic_order": "none"}, "notes_on_the_results": {"notes": ["ε∞ is 7.69 and ε₀ is 10.7, and 1/ε∞ − 1/ε₀, as a mean over directions, is 0.0329. The longitudinal polar modes that screen most lie between 19 and 32 meV.", "Electrons, at the zone-boundary point k = (0.5, 0, −0.5): the conductivity mass is 0.49, and α uses ⟨√m⟩² = 0.81. Summed over the polar modes, α is 0.71, and with a mean phonon of 27 meV the length √(ħ/2mω) is 13.2 Å. The polaron is bound by 19.5 meV, and its mass is 0.59. With the band's anisotropy, the coupling is taken to add to the polaron's mass as α = 1.04 would in a round band. By direction and band, the masses run from about 0.19 to 3.2 or more, so one mass stands for them only roughly. Another valley at the zone-boundary point k = (0, 0, 0.5), 0.08 eV further from the gap, is left out.", "Holes, at Γ: the conductivity mass is 0.44, and α uses ⟨√m⟩² = 0.75. Summed over the polar modes, α is 0.56, and with a mean phonon of 27 meV the length √(ħ/2mω) is 13.8 Å. The polaron is bound by 15.1 meV, and its mass is 0.54. With the band's anisotropy, the coupling is taken to add to the polaron's mass as α = 1.10 would in a round band. By direction and band, the masses run from about 0.15 to 3.4 or more, so one mass stands for them only roughly.", "With so narrow a calculated gap, ε∞ and a light band's mass can be far off, and the polarons' values with them.", "The remaining notes are on the crystal's structure and ground state.", "At its size, the gap in r²SCAN+rVV10 is typically 20 to 40% too narrow, by our tests, and can be under half the real one."]}, "run_times": {"this_property": ["r²SCAN+rVV10 finite-difference Γ-point phonons with their ground state (8 atoms, 126 k-points): 9 s on one H100 GPU.", "r²SCAN DFPT permittivity and Born charges with their ground state (8 atoms, 126 k-points, 280-point k-mesh for the density and further k-points of its own for the field's response): 5.3 min on 4 vCPUs (Intel Xeon 6975P-C).", "r²SCAN+rVV10 single point with band energies, 4 runs (8 atoms, 126 k-points): from 17 s (bands at 5 k-points) to 59 s (bands at 105 k-points) on 4 vCPUs (Intel Xeon), summing to 2.1 min.", "Together these used 30 vCPU-minutes and 9 s of an H100."]}}